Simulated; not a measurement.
{"formula": "Na2TlInCl6", "space_group": "R3", "property": "band gap", "method": {"name": "HSE06, without phonons or spin–orbit coupling, but for the values that name the coupling", "program": "dft"}, "notes": ["HSE06's band edges were sought on its k-mesh, at points where the ground state's bands lie at or near their edges, and where its own levels pointed to a narrower gap. So a place that symmetry doesn't fix is usually taken from those bands, and is only rough.", "The change that spin–orbit coupling makes to the gap is from HSE06 made self-consistent with it.", "In our tests on five halides of Tl or Pb, HSE06's gap with the coupling was 0.4 to 1.0 eV narrower than the measured one.", "Coordinates of k are in the reciprocal axes of the conventional cell."], "values": {"band_gap_eV": 4.35, "gap_type": "indirect", "valence_top_at": "near k = (0.29, −0.25, 1.31)", "conduction_bottom_at": "zone-boundary point k = (0.5, 0, 0.5)", "least_direct_gap_eV": 4.43, "least_direct_gap_at": "zone-boundary point k = (0, 0, 1.5)", "band_gap_with_spin_orbit_eV": 4.29, "least_direct_gap_with_spin_orbit_eV": 4.39}, "structure": {"cell": {"a": 6.964, "c": 19.107}, "sites": [["Na", "3a", 0, 0, 0], ["Na", "3a", 0, 0, 0.4795], ["Tl", "3a", 0, 0, 0.1954], ["In", "3a", 0, 0, 0.6717], ["Cl", "9b", -0.0008, 0.3052, 0.7428], ["Cl", "9b", 0.0243, 0.6095, 0.2544]], "relaxed_in": "r²SCAN+rVV10", "starting_structure": "a calculated one from the Alexandria database"}, "ground_state": {"method": "r²SCAN+rVV10", "program": "dft", "energy_above_hull_meV_per_atom": 33, "band_gap_eV": 3.7, "band_gap_with_spin_orbit_eV": 3.65, "magnetic_order": "none"}, "notes_on_the_results": {"on_the_method": {"known_error": "In our tests on ten ionic halides to which it gave 4 to 6 eV, HSE06 was 1.1 to 2.6 eV narrower than the measured band gap."}}, "run_times": {"this_property": ["HSE06 single point with band energies, 2 runs (10 atoms): 21 s (16 k-points, bands at 3 k-points) and 23 s (25 k-points, bands at 5 k-points) on 16 vCPUs (Intel Xeon).", "HSE06+SOC single point with band energies (10 atoms, 16 k-points, bands at 3 k-points): 3.3 min on 16 vCPUs (Intel Xeon).", "Together these used 65 vCPU-minutes."]}}